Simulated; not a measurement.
{"formula": "CaMgTi2O6", "space_group": "R3", "property": "Pockels effect", "method": {"name": "r²SCAN perturbation theory for χ⁽²⁾, the Raman tensors, the Born charges and the vibrations at Γ, in a clamped cell at 0 K and at low optical frequency", "program": "The DFT code, with our own scripts for combining those by Veithen, Gonze and Ghosez's formula", "known_error": "In our tests on ten bulk crystals with gaps over 1.5 eV in r²SCAN, a main entry was typically 16% from the measured one and 0.6 to 1.3 times it, but three or four times off against films of AlN and GaN, and other entries were rougher."}, "notes": ["r is in Voigt's notation, with x along a and z along c. Symmetry gives the entries that aren't listed, and all change sign in the inverted crystal.", "Each largest value is over all polarisations of the light and directions of the field. The field's sense, which isn't given, is the one that makes r positive, and its parts' signs follow that.", "A field E changes the refractive index n by −n³rE/2.", "The remaining notes are on the crystal's structure and ground state.", "In a wide-gap oxide of Ti, V, Nb, Ta, Mo or W, the gap in r²SCAN is typically 0 to 15% below the measured edge of absorption, by our tests."], "values": {"largest_r_pm_per_V": 1.31, "largest_n3r_pm_per_V": 12.5, "largest_n3r_over_the_permittivity_along_the_field_pm_per_V": 0.76, "of_the_largest_r": {"light_polarised": "along c", "field": "along c", "electrons_part_pm_per_V": 0.81, "ions_part_pm_per_V": 0.49, "clamped_permittivity_along_the_field": 12.2, "vibrations_that_give_most": [{"frequency_cm-1": 248, "part_pm_per_V": 1.67, "kinetic_energy": "65% on Ti, 20% on Ca and 14% on O"}, {"frequency_cm-1": 193, "part_pm_per_V": -0.89, "kinetic_energy": "50% on Ca, 30% on Ti and 15% on O"}, {"frequency_cm-1": 300, "part_pm_per_V": -0.77, "kinetic_energy": "68% on Mg and 25% on O"}]}, "of_the_largest_n3r": {"light_polarised": "at θ = 72° from z and φ = 6° from x", "field": "at θ = 67° from z and φ = 152° from x", "refractive_index": 2.156, "r_pm_per_V": 1.25, "electrons_part_pm_per_V": 0.16, "ions_part_pm_per_V": 1.09, "vibrations_that_give_most": [{"frequency_cm-1": 265, "part_pm_per_V": 0.81, "kinetic_energy": "70% on O, 16% on Ti and 11% on Mg"}, {"frequency_cm-1": 313, "part_pm_per_V": 0.47, "kinetic_energy": "48% on Mg, 26% on Ti and 21% on O"}]}, "r_pm_per_V": {"r33": 1.31, "r11": 0.76, "r13": -0.66, "r51": 0.63, "r41": 0.43, "r22": 0.22}, "electrons_parts_pm_per_V": {"r33": 0.81, "r11": 0.19, "r13": 0.02, "r51": 0.02, "r41": 0.0, "r22": 0.11}, "ions_parts_pm_per_V": {"r33": 0.49, "r11": 0.57, "r13": -0.67, "r51": 0.61, "r41": 0.43, "r22": 0.11}, "refractive_indices_for_light_polarised": {"across c": 2.184, "along c": 1.925}}, "structure": {"cell": {"a": 5.182, "c": 14.279}, "sites": [["Ca", "3a", 0, 0, 0], ["Mg", "3a", 0, 0, 0.2767], ["Ti", "3a", 0, 0, 0.487], ["Ti", "3a", 0, 0, 0.7812], ["O", "9b", 0.0156, 0.4181, 0.0527], ["O", "9b", 0.0248, 0.6805, 0.5417]], "relaxed_in": "r²SCAN", "starting_structure": "a calculated one, made by putting other elements into a structure from the Materials Project or the Crystallography Open Database and relaxing it with the learned potential PET-OMat"}, "ground_state": {"method": "r²SCAN", "program": "dft", "energy_above_hull_meV_per_atom": 33, "magnetic_order": "none"}, "notes_on_the_results": {"notes": ["The electrons' response keeps r²SCAN's own gap, which is about 4.1 eV on its k-mesh, though a mesh can miss the band edges. The cell is clamped, as above its acoustic resonances, so the part that a piezoelectric strain adds is left out.", "The ratio of n³r to the clamped permittivity along the field is largest for about the same light and field as r."]}, "run_times": {"this_property": ["r²SCAN DFPT Raman tensors and χ⁽²⁾ with their ground state (10 atoms, 3×3×3 k-mesh, 4×4×4 k-mesh for the density and further k-points of its own for the field's response): 24 s on 16 vCPUs (AMD EPYC).", "r²SCAN DFPT Γ-point phonons, permittivity and Born charges with their ground state (10 atoms, 98 k-points, further k-points of its own for the field's response): 17 s on 16 vCPUs (AMD EPYC).", "Together these used 11 vCPU-minutes."]}}